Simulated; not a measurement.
{"formula": "CaZn(TeO3)2", "space_group": "C2/c", "property": "infrared spectrum", "method": {"name": "r²SCAN+rVV10, from the harmonic vibrations at Γ and the Born charges, with the response to a field in r²SCAN", "program": "dft", "known_error": "In our tests of r²SCAN on 200 measured infrared and Raman lines of 41 crystals, half of the frequencies were within 1.6% and nine in ten within 7%, soft ones worst, but no intensity was compared with a measurement."}, "notes": ["By symmetry, the optical modes are 14Ag + 16Bg, seen in Raman spectra alone; and 13Au + 14Bu, seen in infrared spectra alone.", "Only a few kinds of bond are examined in naming a mode's motion, so it may also stretch others.", "The lines are at their harmonic, transverse frequencies. Stability away from Γ wasn't calculated. Intensities are areas, averaged over directions and for a mole of the formula as it's written. A relative one has the largest as 100, and is null where symmetry forbids the line. Brackets give the direction of the field that is absorbed. Only the main shares of the kinetic energy are given.", "The values leave out spin–orbit coupling.", "The remaining notes are on the crystal's structure and ground state.", "The gap in r²SCAN+rVV10 is typically 20 to 30% too narrow, by our tests."], "values": {"infrared_active_lines": 27, "strongest_line_cm-1": 684, "its_intensity_km_per_mol": 1794, "total_intensity_km_per_mol": 5821, "highest_polar_longitudinal_frequency_cm-1": 812, "lines": [{"frequency_cm-1": 41, "symmetry": "Bg", "relative_intensity": null, "raman_active": true, "kinetic_energy": "O 38%, Zn 36%, Te 17%"}, {"frequency_cm-1": 61, "symmetry": "Ag", "relative_intensity": null, "raman_active": true, "kinetic_energy": "Te 55%, O 23%, Zn 18%"}, {"frequency_cm-1": 71, "symmetry": "Ag", "relative_intensity": null, "raman_active": true, "kinetic_energy": "Te 64%, O 19%, Ca 17%"}, {"frequency_cm-1": 72, "symmetry": "Bg", "relative_intensity": null, "raman_active": true, "kinetic_energy": "Te 62%, O 20%"}, {"frequency_cm-1": 80, "symmetry": "Bg", "relative_intensity": null, "raman_active": true, "kinetic_energy": "Te 49%, O 48%"}, {"frequency_cm-1": 82, "symmetry": "Bu (⊥ b)", "relative_intensity": 0, "raman_active": false, "kinetic_energy": "Te 57%, O 28%"}, {"frequency_cm-1": 93, "symmetry": "Au (∥ b)", "relative_intensity": 4, "raman_active": false, "kinetic_energy": "Te 55%, O 29%, Zn 15%"}, {"frequency_cm-1": 103, "symmetry": "Bg", "relative_intensity": null, "raman_active": true, "kinetic_energy": "Te 62%, O 19%, Zn 17%"}, {"frequency_cm-1": 105, "symmetry": "Bu (⊥ b)", "relative_intensity": 4, "raman_active": false, "kinetic_energy": "O 72%, Zn 26%"}, {"frequency_cm-1": 109, "symmetry": "Ag", "relative_intensity": null, "raman_active": true, "kinetic_energy": "O 40%, Zn 39%, Te 16%"}, {"frequency_cm-1": 114, "symmetry": "Bu (⊥ b)", "relative_intensity": 1, "raman_active": false, "kinetic_energy": "O 41%, Zn 35%"}, {"frequency_cm-1": 117, "symmetry": "Au (∥ b)", "relative_intensity": 0, "raman_active": false, "kinetic_energy": "O 38%, Zn 35%, Ca 17%"}, {"frequency_cm-1": 125, "symmetry": "Bg", "relative_intensity": null, "raman_active": true, "kinetic_energy": "Zn 35%, O 29%, Ca 24%"}, {"frequency_cm-1": 128, "symmetry": "Au (∥ b)", "relative_intensity": 0, "raman_active": false, "kinetic_energy": "O 54%, Te 44%"}, {"frequency_cm-1": 137, "symmetry": "Ag", "relative_intensity": null, "raman_active": true, "kinetic_energy": "O 67%, Te 16%"}, {"frequency_cm-1": 139, "symmetry": "Bu (⊥ b)", "relative_intensity": 6, "raman_active": false, "kinetic_energy": "O 71%, Te 20%"}, {"frequency_cm-1": 143, "symmetry": "Ag", "relative_intensity": null, "raman_active": true, "kinetic_energy": "Te 68%, O 24%"}, {"frequency_cm-1": 152, "symmetry": "Bg", "relative_intensity": null, "raman_active": true, "kinetic_energy": "O 58%"}, {"frequency_cm-1": 169, "symmetry": "Au (∥ b)", "relative_intensity": 0, "raman_active": false, "kinetic_energy": "O 76%, Te 19%"}, {"frequency_cm-1": 198, "symmetry": "Au (∥ b)", "relative_intensity": 1, "raman_active": false, "kinetic_energy": "Te 47%, O 44%"}, {"frequency_cm-1": 203, "symmetry": "Bg", "relative_intensity": null, "raman_active": true, "kinetic_energy": "O 46%, Ca 43%"}, {"frequency_cm-1": 205, "symmetry": "Ag", "relative_intensity": null, "raman_active": true, "kinetic_energy": "O 54%, Ca 20%, Te 17%"}, {"frequency_cm-1": 220, "symmetry": "Au (∥ b)", "relative_intensity": 17, "raman_active": false, "kinetic_energy": "Ca 66%, O 20%"}, {"frequency_cm-1": 222, "symmetry": "Bu (⊥ b)", "relative_intensity": 3, "raman_active": false, "kinetic_energy": "Ca 46%, Zn 18%, O 18%"}, {"frequency_cm-1": 227, "symmetry": "Bg", "relative_intensity": null, "raman_active": true, "kinetic_energy": "O 48%, Ca 23%, Te 19%"}, {"frequency_cm-1": 235, "symmetry": "Ag", "relative_intensity": null, "raman_active": true, "kinetic_energy": "O 42%, Ca 38%"}, {"frequency_cm-1": 242, "symmetry": "Bu (⊥ b)", "relative_intensity": 6, "raman_active": false, "kinetic_energy": "O 41%, Zn 25%, Ca 17%"}, {"frequency_cm-1": 249, "symmetry": "Bu (⊥ b)", "relative_intensity": 4, "raman_active": false, "kinetic_energy": "Ca 58%, O 25%"}, {"frequency_cm-1": 264, "symmetry": "Bu (⊥ b)", "relative_intensity": 17, "raman_active": false, "kinetic_energy": "O 75%"}, {"frequency_cm-1": 278, "symmetry": "Au (∥ b)", "relative_intensity": 10, "raman_active": false, "kinetic_energy": "O 62%, Te 28%"}, {"frequency_cm-1": 285, "symmetry": "Bg", "relative_intensity": null, "raman_active": true, "kinetic_energy": "O 80%"}, {"frequency_cm-1": 295, "symmetry": "Bg", "relative_intensity": null, "raman_active": true, "kinetic_energy": "Ca 60%, O 17%"}, {"frequency_cm-1": 305, "symmetry": "Au (∥ b)", "relative_intensity": 5, "raman_active": false, "kinetic_energy": "O 90%"}, {"frequency_cm-1": 307, "symmetry": "Bu (⊥ b)", "relative_intensity": 4, "raman_active": false, "kinetic_energy": "O 55%, Ca 23%"}, {"frequency_cm-1": 311, "symmetry": "Ag", "relative_intensity": null, "raman_active": true, "kinetic_energy": "O 88%"}, {"frequency_cm-1": 328, "symmetry": "Ag", "relative_intensity": null, "raman_active": true, "kinetic_energy": "O 82%"}, {"frequency_cm-1": 334, "symmetry": "Bg", "relative_intensity": null, "raman_active": true, "kinetic_energy": "O 66%"}, {"frequency_cm-1": 398, "symmetry": "Bg", "relative_intensity": null, "raman_active": true, "kinetic_energy": "O 89%"}, {"frequency_cm-1": 409, "symmetry": "Au (∥ b)", "relative_intensity": 8, "raman_active": false, "kinetic_energy": "O 94%", "motion": "stretches Zn–O"}, {"frequency_cm-1": 412, "symmetry": "Bu (⊥ b)", "relative_intensity": 18, "raman_active": false, "kinetic_energy": "O 83%", "motion": "stretches Zn–O"}, {"frequency_cm-1": 428, "symmetry": "Bu (⊥ b)", "relative_intensity": 0, "raman_active": false, "kinetic_energy": "O 77%, Zn 17%"}, {"frequency_cm-1": 430, "symmetry": "Ag", "relative_intensity": null, "raman_active": true, "kinetic_energy": "O 94%", "motion": "stretches Zn–O"}, {"frequency_cm-1": 431, "symmetry": "Bg", "relative_intensity": null, "raman_active": true, "kinetic_energy": "O 70%, Zn 23%", "motion": "stretches Zn–O"}, {"frequency_cm-1": 434, "symmetry": "Ag", "relative_intensity": null, "raman_active": true, "kinetic_energy": "O 95%"}, {"frequency_cm-1": 452, "symmetry": "Au (∥ b)", "relative_intensity": 7, "raman_active": false, "kinetic_energy": "O 97%"}, {"frequency_cm-1": 681, "symmetry": "Ag", "relative_intensity": null, "raman_active": true, "kinetic_energy": "O 90%", "motion": "stretches Te–O"}, {"frequency_cm-1": 684, "symmetry": "Bu (⊥ b)", "relative_intensity": 100, "raman_active": false, "kinetic_energy": "O 89%", "motion": "stretches Te–O"}, {"frequency_cm-1": 695, "symmetry": "Au (∥ b)", "relative_intensity": 44, "raman_active": false, "kinetic_energy": "O 89%", "motion": "stretches Te–O"}, {"frequency_cm-1": 700, "symmetry": "Bg", "relative_intensity": null, "raman_active": true, "kinetic_energy": "O 89%", "motion": "stretches Te–O"}, {"frequency_cm-1": 725, "symmetry": "Bu (⊥ b)", "relative_intensity": 47, "raman_active": false, "kinetic_energy": "O 89%", "motion": "stretches Te–O"}, {"frequency_cm-1": 737, "symmetry": "Bg", "relative_intensity": null, "raman_active": true, "kinetic_energy": "O 92%", "motion": "stretches Te–O"}, {"frequency_cm-1": 742, "symmetry": "Ag", "relative_intensity": null, "raman_active": true, "kinetic_energy": "O 89%", "motion": "stretches Te–O"}, {"frequency_cm-1": 779, "symmetry": "Bg", "relative_intensity": null, "raman_active": true, "kinetic_energy": "O 92%", "motion": "stretches Te–O"}, {"frequency_cm-1": 782, "symmetry": "Au (∥ b)", "relative_intensity": 12, "raman_active": false, "kinetic_energy": "O 94%", "motion": "stretches Te–O"}, {"frequency_cm-1": 796, "symmetry": "Au (∥ b)", "relative_intensity": 0, "raman_active": false, "kinetic_energy": "O 92%", "motion": "stretches Te–O"}, {"frequency_cm-1": 798, "symmetry": "Bu (⊥ b)", "relative_intensity": 4, "raman_active": false, "kinetic_energy": "O 93%", "motion": "stretches Te–O"}, {"frequency_cm-1": 810, "symmetry": "Ag", "relative_intensity": null, "raman_active": true, "kinetic_energy": "O 94%", "motion": "stretches Te–O"}]}, "structure": {"cell": {"a": 8.613, "b": 13.644, "c": 5.803, "beta": 98.61}, "sites": [["Ca", "4e", 0, 0.1579, 0.25], ["Zn", "4e", 0, 0.7512, 0.25], ["Te", "8f", 0.2032, 0.4076, 0.1658], ["O", "8f", 0.0831, 0.2975, 0.0477], ["O", "8f", 0.1528, 0.1621, 0.6237], ["O", "8f", 0.1817, 0.0714, 0.0746]], "relaxed_in": "r²SCAN+rVV10", "starting_structure": "a calculated one from the Alexandria database"}, "ground_state": {"method": "r²SCAN+rVV10", "program": "dft", "energy_above_hull_meV_per_atom": 77, "magnetic_order": "none"}, "notes_on_the_results": {"notes": ["The Born charges, as means over directions and each element's atoms, are 2.70 for Ca, 2.18 for Zn, 3.04 for Te and −1.83 for O. A line's dipole needn't follow from the mean Born charges, since their principal values run from 1.80 to 2.60 for Zn, from 2.20 to 3.92 for Te and from −3.29 to −0.86 for O."]}, "run_times": {"this_property": ["r²SCAN+rVV10 finite-difference Γ-point phonons with their ground state (20 atoms, 24 k-points): 3.0 min on 16 vCPUs (Intel Xeon).", "r²SCAN DFPT permittivity and Born charges with their ground state (20 atoms, 24 k-points, further k-points of its own for the field's response): 15 s on 16 vCPUs (AMD EPYC).", "Together these used 51 vCPU-minutes."]}}